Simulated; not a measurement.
{"material": "amorphous Hf₆₇La₃₃ oxynitride with 36% N", "nominal_atomic_percent": {"Hf": 26.22, "La": 12.92, "N": 21.91, "O": 38.95}, "how_its_cells_were_made": "The learned potential PET-MAD-S 1.6 cooled 6 melts of about 99 atoms (starting temperature 4300 to 4500 K) at 96 to 99 K/ps, with its pressure corrected to DFT's, to 45% of their starting temperature, and then to 300 K in a few ps. VASP, in r²SCAN+rVV10 without spin, then relaxed each glass's atoms and volume at 0 K. Springs kept the hot anions from pairing. So fast a quench leaves more disorder than a real glass has, and the composition may really crystallise or unmix.", "cell": "Number 6 of 6. One cell's values scatter about the glass's.", "atoms_in_the_cell": {"Hf": 27, "La": 12, "N": 22, "O": 39}, "structure": {"method": "A learned potential's quench, last relaxed in r²SCAN+rVV10 by our DFT code.", "cubic_cell_side_angstrom": 11.233, "positions_angstrom": {"Hf": [[8.26, 9.26, 3.99], [3.82, 3.44, 5.35], [2.74, 6.5, 3.49], [0.12, 9.9, 3.45], [3.07, 9.78, 4.19], [5.11, 0.17, 0.47], [2.28, 1.23, 9.84], [9.53, 5.76, 7.49], [0.62, 4.58, 5.19], [5.31, 3.55, 10.19], [8.93, 5.11, 4.19], [5.78, 9.08, 6.01], [10.55, 3.37, 9.62], [8.59, 10.5, 6.78], [8.35, 5.91, 11.0], [3.57, 6.64, 6.49], [10.35, 9.03, 9.54], [2.08, 3.9, 7.97], [10.7, 0.62, 0.96], [1.07, 6.7, 9.1], [8.59, 0.35, 9.63], [9.58, 1.69, 3.98], [3.51, 6.05, 11.01], [3.04, 9.33, 8.91], [6.22, 6.11, 5.06], [6.34, 5.44, 8.08], [8.61, 9.23, 0.86]], "La": [[7.88, 2.71, 6.61], [0.44, 8.1, 6.11], [0.62, 0.77, 6.72], [1.74, 2.63, 2.26], [6.32, 8.32, 9.45], [5.75, 0.78, 3.91], [5.56, 8.24, 2.07], [8.02, 2.44, 1.14], [5.14, 4.26, 2.34], [5.18, 0.9, 7.92], [11.09, 6.55, 1.66], [2.06, 9.31, 0.79]], "N": [[7.75, 5.2, 6.21], [7.51, 0.71, 7.94], [4.34, 5.27, 4.55], [1.08, 11.19, 2.2], [9.59, 1.91, 10.5], [1.29, 10.3, 5.13], [10.08, 10.73, 8.38], [0.41, 5.07, 7.7], [5.16, 5.6, 9.76], [1.35, 4.87, 3.21], [6.79, 7.9, 4.36], [1.53, 8.27, 3.02], [7.99, 6.18, 9.03], [5.56, 6.99, 6.9], [2.38, 7.67, 7.81], [3.96, 6.41, 1.79], [7.18, 10.54, 5.2], [10.08, 3.55, 4.77], [3.84, 8.05, 4.85], [1.85, 3.05, 5.94], [3.37, 11.0, 10.7], [10.54, 7.49, 8.2]], "O": [[1.03, 1.81, 0.09], [10.69, 9.92, 0.27], [10.38, 2.26, 2.17], [8.57, 0.12, 0.64], [4.81, 9.68, 7.96], [6.98, 4.97, 3.53], [0.88, 2.34, 8.66], [9.72, 7.54, 11.13], [1.8, 6.28, 5.43], [7.36, 9.02, 7.38], [9.24, 5.38, 2.24], [7.75, 2.16, 3.72], [1.52, 6.84, 11.2], [6.93, 4.24, 0.2], [5.95, 1.45, 10.32], [7.27, 7.48, 0.57], [5.36, 2.26, 5.89], [6.23, 3.43, 8.33], [3.77, 2.57, 3.51], [8.36, 9.52, 10.03], [6.04, 9.79, 0.07], [9.8, 9.38, 5.36], [9.74, 8.52, 2.57], [2.26, 5.06, 9.61], [4.2, 10.29, 2.4], [5.79, 1.66, 1.72], [7.3, 9.8, 2.34], [3.86, 3.92, 0.37], [3.84, 8.1, 10.38], [10.15, 4.89, 10.83], [10.23, 6.2, 5.4], [9.7, 11.08, 3.1], [9.62, 0.98, 5.88], [3.77, 4.67, 7.13], [9.33, 3.76, 8.14], [1.15, 8.96, 9.73], [4.43, 10.67, 5.39], [2.3, 11.2, 8.23], [3.6, 2.53, 9.11]]}}, "density": {"method": "The volume that VASP's r²SCAN+rVV10 gave after the learned potential's quench.", "known_error": "It was 4% from the measured density (root mean square) in 45 oxide glasses and dense films.", "g_per_cm3": 8.69}, "thermal_conductivity": {"method": "Calculated by the harmonic theory of Allen and Feldman, in r²SCAN+rVV10 without spin, by our plane-wave PAW DFT code. That relaxed the cell's atoms again at its volume, to 0.003 eV/Å, and found its force constants by perturbation theory, at 500 eV and Γ. They were interpolated to 4×4×4 wavevectors, with the long-ranged forces of the Born charges. A mode's diffusivity sums its couplings to the others by the heat flux, and we gave that sum's delta function a Gaussian's standard deviation of 0.99 meV, which is four spacings of the lower half of the modes. The modes have Bose–Einstein statistics, and the structure is frozen at every temperature. Anharmonicity, the long free paths of sound waves, any electrons' heat and a film's interfaces are left out.", "known_error": "It usually reads low, and it failed its check on films. For about 55 bulk oxide glasses at room temperature, it gave a median 0.8 of the measured value, and 0.65 to 1.1 for eight in ten. About a quarter of those were measured as diffusivities, which we multiplied by our own heat capacities. For 19 oxide and nitride films the median was 0.8 too, but that range was 0.5 to 1.6, and it predicted the changes between one laboratory's films no better than assuming none. In–Zn and In–Ga–Zn oxides read 0.45 to 0.75, and no oxide of Hf or Zr could be checked. Other temperatures are nearly unchecked, and the cold values can be much lower still, as Si₃N₄'s was at 100 K.", "at_300_k_w_per_m_k": 0.789, "along_x_y_and_z_at_300_k_w_per_m_k": [0.801, 0.748, 0.817], "by_temperature_w_per_m_k": {"100 K": 0.423, "150 K": 0.561, "200 K": 0.664, "250 K": 0.737, "300 K": 0.789, "400 K": 0.852, "500 K": 0.887, "600 K": 0.908}}, "dielectric_response": {"method": "Perturbation theory in r²SCAN+rVV10 by our DFT code, on a shifted 2×2×2 mesh, with the ions' part from the harmonic modes at Γ. One soft mode can dominate that part in a cell.", "known_error": "These weren't themselves checked against measurements. In 356 oxide cells both constants were a median 2% above those of a method in VASP, whose static constant erred by about 25% against measured oxides. That one was 1.6 to 1.8 times too high for five of nine films with much La or Zr, and only 0.4 to 0.6 of the four highest measured constants, those of Nb₂O₅, SrTa₂O₆, LaLuO₃ and a bismuth borate.", "electronic_dielectric_constant": 5.42, "static_dielectric_constant": 25.9, "mean_born_charges_e": {"Hf": 4.66, "La": 4.29, "N": -3.3, "O": -2.69}}, "run_times": ["r²SCAN+rVV10 relaxation, perturbation theory with a field and Allen–Feldman sums in our DFT code (100 atoms): 907 s on 16 vCPUs (AMD EPYC)."]}